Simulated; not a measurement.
{"film": "fluorosilicate glass (SiOF) with 7% F", "gas": "H₂S", "bond": "Si–O", "reaction": "Si–O + H₂S → Si–SH + H–O", "method": "Plane-wave PAW DFT in VASP 6.6.1, at Γ, in fixed periodic cells with one molecule and no spin. The learned potential PET-MAD, with D3(BJ), proposed paths from each bond's roomiest sides, chose the bonds that DFT repeats, and chose the optimiser's steps. r²SCAN+rVV10 converged every minimum and saddle on its own forces at 400 eV, and relaxed down both sides of each saddle. Vibrations, and the energies that an outcome or a doubt quotes, are also at those settings. The other energies are single points at those structures, at 600 eV and with harder PAW datasets for most non-metals, in r²SCAN+rVV10, r²SCAN, rev-vdW-DF2 and PBE0-D3(BJ), of which the last three may prefer other structures. The top and the products were also tried as a triplet and with opposed spins, in r²SCAN+rVV10.", "cells": "The film is modelled by 5 periodic cells, with no surface, which were chosen from 12 for a low energy and a wide gap. Each was built from chosen groups, with no dangling bond, by Wooten, Winer and Weaire's bond switching on our own rough springs, at a chosen 2.1 g/cm³, so its chemistry is assumed, and a deposited film has more defects. The learned potential PET-MAD-S 1.6 then relaxed each, with or without a brief anneal, and kept whichever of 50 or more local disturbances lowered it, and r²SCAN+rVV10 relaxed it to zero stress. This record uses 3 of them, with their atoms relaxed again in VASP.", "atoms_in_a_cell": {"Si": 36, "F": 8, "O": 68}, "check_against_measurements": "These reactions missed our check against the literature, which is thin, and covers only H₂O and H₂ at Si–O, Ge–O, Si–Si and Si–N. With zero-point energies, r²SCAN+rVV10's lowest energies of reaction were 0.5 to 1.6 eV under four measured enthalpies, in silica, a sodium silicate and amorphous silicon, with one sign right. That mean error of 1.1 eV, or 530% of their size, misses both our first mark of 35% and the looser 0.3 eV that replaced it. Looking afterwards, we found each measured value between our lowest and typical ones, so these quickly made cells' most strained bonds are probably weaker than those that such measurements see. Only two of three measured orders were right, as H₂ came out harder to free from silicon than from its nitride. Two barriers met their mark of 25% on average, which says little: H₂'s release from silicon was 36% too high, and SiO₂'s typical barrier for H₂O matched a value that a model only extrapolates from the growth of cracks.", "known_errors": "In 14 such reactions of small molecules, all four functionals put the top too low against CCSD(T), by 0.16 to 0.23 eV on average (12 to 18%). So their agreement doesn't bound the error, and a rate may be 10³ to 10⁴ times too high at 25 °C, though tunnelling would raise the true one. Their energies of reaction were 0.03 to 0.05 eV off (4 to 8%). At 26 bonds in films, none of them a sulphide or selenide, our second DFT code agreed in r²SCAN+rVV10 to about 0.01 eV (1 to 2%). So did a 2×2×2 mesh, but for In₂O₃ and silicon's Si–Si, where it was 0.05 to 0.08 eV higher (3 to 13%). The search can miss the molecule's lowest pose near a bond, which leaves a barrier too low. The rest is by the learned potential. In a cell twice as wide, tops moved by 0.05 eV on average (3%) and products by 0.08 eV (13%), mostly down. The choice of random bonds leaves a typical value unsure by about 0.2 eV (11% of a top, and 27% of an energy of reaction), and a lowest value depends on these cells' few most strained bonds. In eight cases of silicon's compounds with no metal, a search with twice the effort moved no lowest or median top or energy of reaction by over 0.07 eV (7% of their mean size).", "definitions": "The molecule H–Y splits across one of the film's bonds M–X, to give M–Y and X–H. Here M is Si, X is O, and Y is the molecule's S. Energies over the free gas include the strain of making room in a cell of fixed volume, which a surface would spare, and which can outweigh the bonds' own energies in a dense film or for a large molecule. The molecule reacts alone, inside the film. A second molecule, a surface, a charge or a radical can lower the barrier greatly. Other reactions, as where H goes to an atom that isn't bonded to M, weren't searched, and may be easier or end lower. These products too may lie lower once they have moved further apart. The top is the path's highest saddle, and the barrier counts from the lowest minimum found before it, which is usually the intact molecule near the bond or bound to M. Its way through the film to that minimum isn't included, and may be the slower step. The potential also proposed other forms of the molecule and of the products near the path's two ends, and the ways between those and the path weren't followed. The energy of reaction is that of the products' lowest form found. Where the film relaxed lower once the gas was taken away, energies count from that. Rates are for one bond, by harmonic transition-state theory, with no tunnelling or back reaction. Only the molecule, M, X and X's own H vibrate, none more softly than 60 cm⁻¹. A prefactor goes with the barrier as given, and so holds the zero-point term. The rate at 1 bar is the rate once there times the chance that a molecule is there, in equilibrium with an ideal gas, and free energies have each gas at 1 bar. The film needn't last at these temperatures.", "search": "The cells have 408 such bonds. The potential searched 24 at random, and 24 more whose tops or products were their cell's lowest in a quicker look at the rest. At the random ones it found a saddle at 23 and products that didn't last at 1. Those counts aren't DFT's.", "summary_eV": {"the lowest top over the free gas": {"r²SCAN+rVV10": 1.25, "r²SCAN": 1.59, "rev-vdW-DF2": 1.2, "PBE0-D3(BJ)": 1.25}, "the barrier at the bond with the lowest top": {"r²SCAN+rVV10": 1.74, "r²SCAN": 1.77, "rev-vdW-DF2": 1.63, "PBE0-D3(BJ)": 1.72}, "the lowest energy of reaction": {"r²SCAN+rVV10": 0.1, "r²SCAN": 0.39, "rev-vdW-DF2": -0.01, "PBE0-D3(BJ)": 0.06}, "a typical top over the free gas": {"r²SCAN+rVV10": 2.11, "r²SCAN": 2.44, "rev-vdW-DF2": 2.0, "PBE0-D3(BJ)": 2.11, "note": "It's over 3 bonds. M and X stay bonded at 1 of them."}, "a typical barrier": {"r²SCAN+rVV10": 2.33, "r²SCAN": 2.34, "rev-vdW-DF2": 2.15, "PBE0-D3(BJ)": 2.29, "note": "It's over 3 bonds. M and X stay bonded at 1 of them."}, "a typical energy of reaction": {"r²SCAN+rVV10": 1.23, "r²SCAN": 1.56, "rev-vdW-DF2": 1.16, "PBE0-D3(BJ)": 1.21, "note": "It's over 3 bonds. M and X stay bonded at 1 of them."}}, "methods_agree_on": {"the sign of the lowest energy of reaction": false, "the sign of a typical energy of reaction": true, "the order of the bonds' tops": true, "the order of their energies of reaction": true}, "bonds": [{"cell": 1, "atoms_M_and_X": [29, 100], "chosen_for": "being typical", "outcome": "The path has one saddle. The barrier counts from another minimum of the molecule's, which lies 0.24 eV under the path's start. With the rest of the film held, the reacting atoms have no unstable vibration at the top, so their softest stands in for it, and any rate is rougher. The products' lowest form is 0.10 eV under the path's own end.", "over_the_free_gas_and_the_bare_film_eV": {"before the top": {"r²SCAN+rVV10": 0.12, "r²SCAN": 0.46, "rev-vdW-DF2": 0.25, "PBE0-D3(BJ)": 0.2}, "top": {"r²SCAN+rVV10": 2.11, "r²SCAN": 2.45, "rev-vdW-DF2": 2.06, "PBE0-D3(BJ)": 2.08}, "products": {"r²SCAN+rVV10": 1.0, "r²SCAN": 1.31, "rev-vdW-DF2": 0.96, "PBE0-D3(BJ)": 0.93}}, "barrier_eV": {"r²SCAN+rVV10": 1.99, "r²SCAN": 1.99, "rev-vdW-DF2": 1.81, "PBE0-D3(BJ)": 1.88}, "r²SCAN+rVV10": {"zero-point_energies_to_add_eV": {"before the top": 0.1, "top": 0.11, "products": 0.14}, "bare_film": {"M's_neighbours_Å": "O 1.61, O 1.61, O 1.62, O 1.62", "X's_neighbours_Å": "Si 1.60, Si 1.61", "angles_at_X_from_M_degrees": [168], "distances_Å": {"M–X": 1.61}, "Bader_charges": {"M": 3.28, "X": -1.63}, "gap_at_Γ_eV": {"r²SCAN+rVV10": 6.45, "PBE0-D3(BJ)": 8.47}}, "before the top": {"distances_Å": {"M–X": 1.61, "M–Y": 4.06, "Y–H": 1.34, "X–H": 4.27}, "Bader_charges": {"M": 3.28, "X": -1.64, "Y": 0.08, "H": -0.02}, "Y's_neighbours_Å": "H 1.34, H 1.34", "gap_at_Γ_eV": {"r²SCAN+rVV10": 4.54, "PBE0-D3(BJ)": 6.21}}, "top": {"distances_Å": {"M–X": 1.94, "M–Y": 2.33, "Y–H": 1.99, "X–H": 1.01}, "Bader_charges": {"M": 3.16, "X": -1.52, "Y": -0.59, "H": 0.64}, "gap_at_Γ_eV": {"r²SCAN+rVV10": 4.75, "PBE0-D3(BJ)": 6.44}}, "products": {"distances_Å": {"M–X": 2.89, "M–Y": 2.11, "Y–H": 3.51, "X–H": 0.97}, "Bader_charges": {"M": 3.13, "X": -1.45, "Y": -0.6, "H": 0.66}, "Y's_neighbours_Å": "H 1.34, Si 2.11", "gap_at_Γ_eV": {"r²SCAN+rVV10": 4.91, "PBE0-D3(BJ)": 6.61}}, "atoms_about_M_at_the_top_Å": "Si(M) 0.00 0.00 0.00; O -0.03 -0.81 -1.42; O -1.33 -0.18 0.93; O -0.31 1.52 -0.56; O(X) 1.60 0.84 0.71; H(H) 2.12 -0.03 0.73; S(Y) 1.23 -1.81 0.79; H 1.52 -1.47 2.06; Si -1.79 -1.27 2.03; Si 2.53 1.98 1.50; O 2.52 1.55 3.07; O 2.02 3.51 1.41; F 4.10 -1.07 0.99; O 3.94 1.79 0.76", "rates": {"25 °C": {"log10_prefactor_per_s": 11.7, "log10_rate_once_there_per_s": -22.0, "log10_rate_at_1_bar_per_s": -33.3, "its_range_over_the_methods": [-39.0, -32.4], "free_energy_of_reaction_eV": 1.62}, "400 °C": {"log10_prefactor_per_s": 11.7, "log10_rate_once_there_per_s": -3.2, "log10_rate_at_1_bar_per_s": -12.5, "its_range_over_the_methods": [-15.0, -12.1], "free_energy_of_reaction_eV": 2.23}, "900 °C": {"log10_prefactor_per_s": 11.7, "log10_rate_once_there_per_s": 3.2, "log10_rate_at_1_bar_per_s": -5.2, "its_range_over_the_methods": [-6.7, -5.0], "free_energy_of_reaction_eV": 2.98}}}}, {"cell": 1, "atoms_M_and_X": [30, 66], "chosen_for": "being typical", "outcome": "The path has one saddle. The barrier counts from another minimum of the molecule's, which lies 0.02 eV under the path's start.", "over_the_free_gas_and_the_bare_film_eV": {"before the top": {"r²SCAN+rVV10": -0.49, "r²SCAN": -0.17, "rev-vdW-DF2": -0.44, "PBE0-D3(BJ)": -0.47}, "top": {"r²SCAN+rVV10": 2.18, "r²SCAN": 2.52, "rev-vdW-DF2": 2.09, "PBE0-D3(BJ)": 2.21}, "products": {"r²SCAN+rVV10": 1.38, "r²SCAN": 1.72, "rev-vdW-DF2": 1.35, "PBE0-D3(BJ)": 1.39}}, "barrier_eV": {"r²SCAN+rVV10": 2.67, "r²SCAN": 2.69, "rev-vdW-DF2": 2.53, "PBE0-D3(BJ)": 2.68}, "r²SCAN+rVV10": {"zero-point_energies_to_add_eV": {"before the top": 0.05, "top": 0.0, "products": 0.14}, "top's_imaginary_wavenumber_with_the_rest_of_the_film_held_per_cm": 722, "bare_film": {"M's_neighbours_Å": "O 1.61, O 1.61, O 1.61, O 1.62", "X's_neighbours_Å": "Si 1.62, Si 1.62", "angles_at_X_from_M_degrees": [142], "distances_Å": {"M–X": 1.62}, "Bader_charges": {"M": 3.28, "X": -1.63}, "gap_at_Γ_eV": {"r²SCAN+rVV10": 6.45, "PBE0-D3(BJ)": 8.47}}, "before the top": {"distances_Å": {"M–X": 1.62, "M–Y": 5.68, "Y–H": 1.34, "X–H": 6.43}, "Bader_charges": {"M": 3.28, "X": -1.63, "Y": 0.02, "H": 0.01}, "Y's_neighbours_Å": "H 1.34, H 1.34", "gap_at_Γ_eV": {"r²SCAN+rVV10": 4.43, "PBE0-D3(BJ)": 6.11}}, "top": {"distances_Å": {"M–X": 1.83, "M–Y": 2.35, "Y–H": 1.72, "X–H": 1.16}, "Bader_charges": {"M": 3.2, "X": -1.54, "Y": -0.49, "H": 0.52}, "gap_at_Γ_eV": {"r²SCAN+rVV10": 4.96, "PBE0-D3(BJ)": 6.67}}, "products": {"distances_Å": {"M–X": 3.29, "M–Y": 2.11, "Y–H": 2.21, "X–H": 0.97}, "Bader_charges": {"M": 3.13, "X": -1.49, "Y": -0.66, "H": 0.65}, "Y's_neighbours_Å": "H 1.34, Si 2.11", "gap_at_Γ_eV": {"r²SCAN+rVV10": 5.32, "PBE0-D3(BJ)": 7.02}}, "atoms_about_M_at_the_top_Å": "Si(M) 0.00 0.00 0.00; O -1.63 -0.18 -0.02; O 0.37 -1.34 -0.88; O 0.12 0.11 1.64; O(X) -0.14 1.58 -0.91; H(H) 1.01 1.69 -0.80; S(Y) 2.23 0.75 -0.04; H 2.73 0.21 -1.16; Si -1.29 2.59 -1.61; O -2.77 2.06 -1.29; O -1.02 2.66 -3.20; O -1.19 4.04 -0.92; F 2.78 1.35 -3.16; O 3.29 3.54 0.06; F 4.94 1.49 -0.14", "rates": {"25 °C": {"log10_prefactor_per_s": 12.1, "log10_rate_once_there_per_s": -33.0, "log10_rate_at_1_bar_per_s": -33.1, "its_range_over_the_methods": [-38.0, -31.1], "free_energy_of_reaction_eV": 2.0}, "400 °C": {"log10_prefactor_per_s": 11.4, "log10_rate_once_there_per_s": -8.6, "log10_rate_at_1_bar_per_s": -11.7, "its_range_over_the_methods": [-14.2, -11.1], "free_energy_of_reaction_eV": 2.62}, "900 °C": {"log10_prefactor_per_s": 11.2, "log10_rate_once_there_per_s": -0.2, "log10_rate_at_1_bar_per_s": -4.5, "its_range_over_the_methods": [-5.9, -4.1], "free_energy_of_reaction_eV": 3.38}}}}, {"cell": 1, "atoms_M_and_X": [35, 51], "chosen_for": "a low top", "outcome": "The path has 2 saddles. With the rest of the film held, the reacting atoms have no unstable vibration at the top, so their softest stands in for it, and any rate is rougher.", "over_the_free_gas_and_the_bare_film_eV": {"before the top": {"r²SCAN+rVV10": -0.49, "r²SCAN": -0.18, "rev-vdW-DF2": -0.44, "PBE0-D3(BJ)": -0.48}, "top": {"r²SCAN+rVV10": 1.25, "r²SCAN": 1.59, "rev-vdW-DF2": 1.2, "PBE0-D3(BJ)": 1.25}, "products": {"r²SCAN+rVV10": 1.08, "r²SCAN": 1.42, "rev-vdW-DF2": 1.15, "PBE0-D3(BJ)": 1.08}}, "barrier_eV": {"r²SCAN+rVV10": 1.74, "r²SCAN": 1.77, "rev-vdW-DF2": 1.63, "PBE0-D3(BJ)": 1.72}, "r²SCAN+rVV10": {"zero-point_energies_to_add_eV": {"before the top": 0.05, "top": 0.12, "products": 0.15}, "each_step's_start,_saddle_and_end_over_the_path's_start,_at_the_search's_settings,_eV": [[0.0, 1.71, 1.69], [1.69, 1.78, 1.62]], "bare_film": {"M's_neighbours_Å": "O 1.61, O 1.61, O 1.62, O 1.63", "X's_neighbours_Å": "Si 1.62, Si 1.63", "angles_at_X_from_M_degrees": [132], "distances_Å": {"M–X": 1.63}, "Bader_charges": {"M": 3.28, "X": -1.62}, "gap_at_Γ_eV": {"r²SCAN+rVV10": 6.45, "PBE0-D3(BJ)": 8.47}}, "before the top": {"distances_Å": {"M–X": 1.63, "M–Y": 3.71, "Y–H": 1.34, "X–H": 2.32}, "Bader_charges": {"M": 3.27, "X": -1.62, "Y": 0.02, "H": 0.01}, "Y's_neighbours_Å": "H 1.34, H 1.34", "gap_at_Γ_eV": {"r²SCAN+rVV10": 4.4, "PBE0-D3(BJ)": 6.07}}, "top": {"distances_Å": {"M–X": 2.35, "M–Y": 2.21, "Y–H": 2.45, "X–H": 0.97}, "Bader_charges": {"M": 3.1, "X": -1.49, "Y": -0.6, "H": 0.69}, "gap_at_Γ_eV": {"r²SCAN+rVV10": 4.56, "PBE0-D3(BJ)": 6.26}}, "products": {"distances_Å": {"M–X": 2.7, "M–Y": 2.14, "Y–H": 2.47, "X–H": 0.97}, "Bader_charges": {"M": 3.13, "X": -1.48, "Y": -0.62, "H": 0.68}, "Y's_neighbours_Å": "H 1.34, Si 2.14", "gap_at_Γ_eV": {"r²SCAN+rVV10": 5.0, "PBE0-D3(BJ)": 6.68}}, "atoms_about_M_at_the_top_Å": "Si(M) 0.00 0.00 0.00; O 0.57 -1.53 0.04; O 0.22 0.87 1.37; O 1.18 0.62 -0.99; S(Y) -2.13 -0.49 0.32; O(X) -1.15 1.21 -1.64; H -2.30 -1.22 -0.79; H(H) -2.11 1.18 -1.47; Si -0.60 2.00 -2.96; O 0.23 1.03 -3.94; O 0.36 3.20 -2.51; F -3.80 2.14 -1.36; F -3.51 -0.04 -3.27; O -1.90 2.53 -3.77", "rates": {"25 °C": {"log10_prefactor_per_s": 10.1, "log10_rate_once_there_per_s": -19.4, "log10_rate_at_1_bar_per_s": -19.4, "its_range_over_the_methods": [-24.4, -17.9], "free_energy_of_reaction_eV": 1.7}, "400 °C": {"log10_prefactor_per_s": 10.5, "log10_rate_once_there_per_s": -2.5, "log10_rate_at_1_bar_per_s": -5.7, "its_range_over_the_methods": [-8.2, -5.3], "free_energy_of_reaction_eV": 2.3}, "900 °C": {"log10_prefactor_per_s": 10.7, "log10_rate_once_there_per_s": 3.2, "log10_rate_at_1_bar_per_s": -1.1, "its_range_over_the_methods": [-2.5, -0.8], "free_energy_of_reaction_eV": 3.06}}}}, {"cell": 3, "atoms_M_and_X": [27, 105], "chosen_for": "being typical", "outcome": "The path has one saddle. With the rest of the film held, the reacting atoms have no unstable vibration at the top, so their softest stands in for it, and any rate is rougher. M and X stay bonded in the products.", "over_the_free_gas_and_the_bare_film_eV": {"before the top": {"r²SCAN+rVV10": -0.31, "r²SCAN": 0.01, "rev-vdW-DF2": -0.25, "PBE0-D3(BJ)": -0.28}, "top": {"r²SCAN+rVV10": 2.03, "r²SCAN": 2.36, "rev-vdW-DF2": 1.85, "PBE0-D3(BJ)": 2.05}, "products": {"r²SCAN+rVV10": 1.31, "r²SCAN": 1.65, "rev-vdW-DF2": 1.17, "PBE0-D3(BJ)": 1.33}}, "barrier_eV": {"r²SCAN+rVV10": 2.34, "r²SCAN": 2.35, "rev-vdW-DF2": 2.1, "PBE0-D3(BJ)": 2.32}, "r²SCAN+rVV10": {"zero-point_energies_to_add_eV": {"before the top": 0.07, "top": 0.08, "products": 0.15}, "bare_film": {"M's_neighbours_Å": "F 1.59, O 1.59, O 1.61, O 1.62", "X's_neighbours_Å": "Si 1.59, Si 1.61", "angles_at_X_from_M_degrees": [153], "distances_Å": {"M–X": 1.59}, "Bader_charges": {"M": 3.28, "X": -1.64}, "gap_at_Γ_eV": {"r²SCAN+rVV10": 6.39, "PBE0-D3(BJ)": 8.41}}, "before the top": {"distances_Å": {"M–X": 1.59, "M–Y": 3.96, "Y–H": 1.34, "X–H": 3.16}, "Bader_charges": {"M": 3.28, "X": -1.64, "Y": 0.12, "H": -0.04}, "Y's_neighbours_Å": "H 1.34, H 1.34", "gap_at_Γ_eV": {"r²SCAN+rVV10": 4.49, "PBE0-D3(BJ)": 6.16}}, "top": {"distances_Å": {"M–X": 1.79, "M–Y": 2.34, "Y–H": 1.98, "X–H": 1.05}, "Bader_charges": {"M": 3.17, "X": -1.54, "Y": -0.55, "H": 0.62}, "gap_at_Γ_eV": {"r²SCAN+rVV10": 4.86, "PBE0-D3(BJ)": 6.5}}, "products": {"distances_Å": {"M–X": 1.81, "M–Y": 2.13, "Y–H": 3.84, "X–H": 0.98}, "Bader_charges": {"M": 3.15, "X": -1.52, "Y": -0.63, "H": 0.69}, "Y's_neighbours_Å": "H 1.34, Si 2.13", "gap_at_Γ_eV": {"r²SCAN+rVV10": 4.88, "PBE0-D3(BJ)": 6.54}}, "atoms_about_M_at_the_top_Å": "Si(M) 0.00 0.00 0.00; F -0.06 1.55 0.50; O 1.47 -0.19 0.76; O 0.17 -1.35 -0.96; O(X) -1.19 -0.76 1.10; H(H) -1.92 -0.62 0.35; S(Y) -1.89 0.53 -1.27; H -2.23 1.65 -0.60; O 1.59 1.22 -2.15; Si -2.02 -0.65 2.55; O -1.46 0.58 3.41; O -3.50 -0.45 1.98; O -1.90 -2.03 3.32", "rates": {"25 °C": {"log10_prefactor_per_s": 11.7, "log10_rate_once_there_per_s": -27.9, "log10_rate_at_1_bar_per_s": -31.2, "its_range_over_the_methods": [-36.8, -28.3], "free_energy_of_reaction_eV": 1.94}, "400 °C": {"log10_prefactor_per_s": 11.6, "log10_rate_once_there_per_s": -6.0, "log10_rate_at_1_bar_per_s": -11.5, "its_range_over_the_methods": [-13.9, -10.2], "free_energy_of_reaction_eV": 2.56}, "900 °C": {"log10_prefactor_per_s": 11.5, "log10_rate_once_there_per_s": 1.4, "log10_rate_at_1_bar_per_s": -4.5, "its_range_over_the_methods": [-6.0, -3.8], "free_energy_of_reaction_eV": 3.34}}}}, {"cell": 3, "atoms_M_and_X": [30, 47], "chosen_for": "low products", "outcome": "The path has one saddle. The barrier counts from another minimum of the molecule's, which lies 0.09 eV under the path's start. With the rest of the film held, the reacting atoms have no unstable vibration at the top, so their softest stands in for it, and any rate is rougher. The products' lowest form is 0.10 eV under the path's own end.", "over_the_free_gas_and_the_bare_film_eV": {"before the top": {"r²SCAN+rVV10": 0.0, "r²SCAN": 0.35, "rev-vdW-DF2": 0.15, "PBE0-D3(BJ)": 0.05}, "top": {"r²SCAN+rVV10": 2.8, "r²SCAN": 3.17, "rev-vdW-DF2": 2.73, "PBE0-D3(BJ)": 2.83}, "products": {"r²SCAN+rVV10": 0.1, "r²SCAN": 0.39, "rev-vdW-DF2": -0.01, "PBE0-D3(BJ)": 0.06}}, "barrier_eV": {"r²SCAN+rVV10": 2.79, "r²SCAN": 2.82, "rev-vdW-DF2": 2.59, "PBE0-D3(BJ)": 2.78}, "r²SCAN+rVV10": {"zero-point_energies_to_add_eV": {"before the top": 0.09, "top": 0.14, "products": 0.13}, "bare_film": {"M's_neighbours_Å": "O 1.60, O 1.60, O 1.61, O 1.63", "X's_neighbours_Å": "Si 1.61, Si 1.63", "angles_at_X_from_M_degrees": [128], "distances_Å": {"M–X": 1.63}, "Bader_charges": {"M": 3.27, "X": -1.63}, "gap_at_Γ_eV": {"r²SCAN+rVV10": 6.39, "PBE0-D3(BJ)": 8.41}}, "before the top": {"distances_Å": {"M–X": 1.63, "M–Y": 3.77, "Y–H": 1.33, "X–H": 3.48}, "Bader_charges": {"M": 3.27, "X": -1.63, "Y": 0.06, "H": -0.02}, "Y's_neighbours_Å": "H 1.33, H 1.34", "gap_at_Γ_eV": {"r²SCAN+rVV10": 4.63, "PBE0-D3(BJ)": 6.32}}, "top": {"distances_Å": {"M–X": 1.81, "M–Y": 2.26, "Y–H": 2.46, "X–H": 0.99}, "Bader_charges": {"M": 3.17, "X": -1.51, "Y": -0.61, "H": 0.66}, "gap_at_Γ_eV": {"r²SCAN+rVV10": 4.28, "PBE0-D3(BJ)": 5.93}}, "products": {"distances_Å": {"M–X": 3.41, "M–Y": 2.12, "Y–H": 5.31, "X–H": 0.97}, "Bader_charges": {"M": 3.14, "X": -1.47, "Y": -0.64, "H": 0.67}, "Y's_neighbours_Å": "H 1.35, Si 2.12", "gap_at_Γ_eV": {"r²SCAN+rVV10": 5.0, "PBE0-D3(BJ)": 6.7}}, "atoms_about_M_at_the_top_Å": "Si(M) 0.00 0.00 0.00; O -0.57 1.31 0.82; O -0.14 -1.20 -1.13; O 0.99 0.98 -0.98; O(X) 1.43 -0.62 0.92; H(H) 1.02 -1.39 1.40; S(Y) -1.43 -1.23 1.24; H -1.53 -0.37 2.26; Si 0.38 -2.73 -1.20; Si 2.63 0.07 1.88; O 1.98 -2.73 -0.97; O 2.80 1.64 1.70; O -0.18 -3.69 -0.03; O 2.08 -0.31 3.31; F 3.95 -0.69 1.49; O 1.00 -3.54 2.42", "rates": {"25 °C": {"log10_prefactor_per_s": 11.1, "log10_rate_once_there_per_s": -36.0, "log10_rate_at_1_bar_per_s": -45.3, "its_range_over_the_methods": [-51.6, -44.2], "free_energy_of_reaction_eV": 0.69}, "400 °C": {"log10_prefactor_per_s": 11.5, "log10_rate_once_there_per_s": -9.4, "log10_rate_at_1_bar_per_s": -17.7, "its_range_over_the_methods": [-20.5, -17.2], "free_energy_of_reaction_eV": 1.28}, "900 °C": {"log10_prefactor_per_s": 11.6, "log10_rate_once_there_per_s": -0.4, "log10_rate_at_1_bar_per_s": -8.2, "its_range_over_the_methods": [-9.8, -7.9], "free_energy_of_reaction_eV": 2.01}}}}, {"cell": 3, "atoms_M_and_X": [32, 71], "chosen_for": "a low top", "outcome": "The path has one saddle.", "over_the_free_gas_and_the_bare_film_eV": {"before the top": {"r²SCAN+rVV10": -0.04, "r²SCAN": 0.28, "rev-vdW-DF2": 0.04, "PBE0-D3(BJ)": -0.05}, "top": {"r²SCAN+rVV10": 1.33, "r²SCAN": 1.66, "rev-vdW-DF2": 1.29, "PBE0-D3(BJ)": 1.33}, "products": {"r²SCAN+rVV10": 0.63, "r²SCAN": 0.97, "rev-vdW-DF2": 0.58, "PBE0-D3(BJ)": 0.61}}, "barrier_eV": {"r²SCAN+rVV10": 1.37, "r²SCAN": 1.38, "rev-vdW-DF2": 1.25, "PBE0-D3(BJ)": 1.38}, "r²SCAN+rVV10": {"zero-point_energies_to_add_eV": {"before the top": 0.07, "top": -0.01, "products": 0.14}, "top's_imaginary_wavenumber_with_the_rest_of_the_film_held_per_cm": 731, "bare_film": {"M's_neighbours_Å": "F 1.59, O 1.61, O 1.62, O 1.62", "X's_neighbours_Å": "Si 1.62, Si 1.64", "angles_at_X_from_M_degrees": [122], "distances_Å": {"M–X": 1.62}, "Bader_charges": {"M": 3.27, "X": -1.62}, "gap_at_Γ_eV": {"r²SCAN+rVV10": 6.39, "PBE0-D3(BJ)": 8.41}}, "before the top": {"distances_Å": {"M–X": 1.62, "M–Y": 3.7, "Y–H": 1.34, "X–H": 3.36}, "Bader_charges": {"M": 3.27, "X": -1.62, "Y": 0.08, "H": 0.0}, "Y's_neighbours_Å": "H 1.34, H 1.34", "gap_at_Γ_eV": {"r²SCAN+rVV10": 4.37, "PBE0-D3(BJ)": 6.07}}, "top": {"distances_Å": {"M–X": 1.79, "M–Y": 2.38, "Y–H": 1.63, "X–H": 1.19}, "Bader_charges": {"M": 3.17, "X": -1.53, "Y": -0.48, "H": 0.49}, "gap_at_Γ_eV": {"r²SCAN+rVV10": 5.34, "PBE0-D3(BJ)": 7.06}}, "products": {"distances_Å": {"M–X": 2.17, "M–Y": 2.12, "Y–H": 2.69, "X–H": 0.97}, "Bader_charges": {"M": 3.13, "X": -1.47, "Y": -0.62, "H": 0.67}, "Y's_neighbours_Å": "H 1.34, Si 2.12", "gap_at_Γ_eV": {"r²SCAN+rVV10": 4.88, "PBE0-D3(BJ)": 6.58}}, "atoms_about_M_at_the_top_Å": "Si(M) 0.00 0.00 0.00; F 0.80 0.56 1.30; O -0.97 1.21 -0.54; O -1.07 -0.93 0.84; O(X) 1.48 0.30 -0.96; H(H) 1.22 -0.59 -1.72; S(Y) -0.03 -1.63 -1.74; H 0.60 -2.59 -1.04; Si -2.58 1.21 -0.58; Si 2.46 1.61 -1.11; O 1.72 2.85 -0.44; O 3.84 1.33 -0.35; O 2.69 1.78 -2.70", "rates": {"25 °C": {"log10_prefactor_per_s": 13.2, "log10_rate_once_there_per_s": -10.0, "log10_rate_at_1_bar_per_s": -17.7, "its_range_over_the_methods": [-23.3, -17.0], "free_energy_of_reaction_eV": 1.24}, "400 °C": {"log10_prefactor_per_s": 12.4, "log10_rate_once_there_per_s": 2.1, "log10_rate_at_1_bar_per_s": -5.1, "its_range_over_the_methods": [-7.6, -4.8], "free_energy_of_reaction_eV": 1.84}, "900 °C": {"log10_prefactor_per_s": 12.2, "log10_rate_once_there_per_s": 6.3, "log10_rate_at_1_bar_per_s": -0.6, "its_range_over_the_methods": [-2.0, -0.4], "free_energy_of_reaction_eV": 2.59}}}}], "run_times": ["r²SCAN+rVV10 relaxation of the film alone, in VASP, 3 runs (112 atoms): 302 to 528 s each on 16 vCPUs (AMD EPYC).", "a search for the reaction's paths with the learned potential PET-MAD and D3(BJ), 3 runs (115 atoms): 4,012 to 5,816 s each on 8 vCPUs (AMD EPYC, Intel Xeon).", "r²SCAN+rVV10 search for the saddle and its two sides, in VASP, with the learned potential PET-MAD choosing the steps, 6 runs (115 atoms): 2,591 to 4,198 s each on 16 vCPUs (AMD EPYC, Intel Xeon).", "r²SCAN+rVV10 relaxation of the products, in VASP, with the learned potential PET-MAD choosing the steps, 6 runs (115 atoms): 244 to 423 s each on 16 vCPUs (AMD EPYC).", "single points in r²SCAN+rVV10, then rev-vdW-DF2, then r²SCAN, then PBE0-D3(BJ), in VASP, 21 runs (3 to 115 atoms): 213 to 2,562 s each on 16 vCPUs (AMD EPYC, Intel Xeon).", "r²SCAN+rVV10 vibrations of the reacting atoms, by finite differences, in VASP, 24 runs (112 to 115 atoms): 487 to 2,268 s each on 16 vCPUs (AMD EPYC, Intel Xeon).", "r²SCAN+rVV10 single points with no spin, opposed spins and as a triplet, in VASP, 12 runs (115 atoms): 500 to 1,420 s each on 16 vCPUs (AMD EPYC, Intel Xeon).", "r²SCAN+rVV10 relaxation of the film once the gas is taken out, in VASP, with the learned potential PET-MAD choosing the steps, 6 runs (112 atoms): 276 to 475 s each on 16 vCPUs (AMD EPYC, Intel Xeon).", "r²SCAN+rVV10 relaxation and vibrations of the free gas, in VASP (3 atoms): 383 s on 16 vCPUs (AMD EPYC)."]}